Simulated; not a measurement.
{"formula": "Tl2TeI6", "space_group": "P2_1/c", "property": "relaxed structure and ground state", "method": {"name": "LAK", "program": "VASP 6.6.1", "in_general": "The crystal is relaxed with density functional theory in VASP, a plane-wave PAW code, using LAK, a meta-GGA functional, with spin. DFT starts from a learned potential's guess (PET-MAD or PET-OMat) where that lies near the starting structure, and from the starting structure too where the guess goes far. A few collinear magnetic orders are tried wherever a moment survives, and the relaxation keeps the starting symmetry unless such an order lowers it. All this is at 0 K, for perfectly ordered crystals, without zero-point energy, spin–orbit coupling, a Hubbard U or long-range dispersion forces. VASP gives the energies, forces and stresses, and our own optimiser moves the atoms and the cell, with the stress corrected for the finite cutoff.", "caveats": ["Spin–orbit coupling, which is left out, may narrow this gap. In our tests on 202 insulators with thallium, pooled over methods from PBE and r²SCAN to hybrids and G₀W₀, it took 0.15 eV off the gap in the median, and up to 1.0."]}, "values": {"volume_Å3_per_atom": 44.39, "density_g_per_cm3": 5.39, "formation_energy_eV_per_atom": -0.458, "band_gap_eV": 1.82, "least_direct_gap_eV": 1.94, "magnetic_order": "none"}, "structure": {"cell": {"a": 8.069, "b": 8.531, "c": 14.065, "beta": 124.38}, "sites": [["Tl", "4e", 0.2778, 0.0854, 0.7522], ["Te", "2a", 0, 0, 0], ["I", "4e", 0.1668, 0.0057, 0.2526], ["I", "4e", 0.2294, 0.7018, 0.0373], ["I", "4e", 0.3481, 0.1953, 0.0437]], "relaxed_in": "LAK", "starting_structure": "a measured one from the Crystallography Open Database", "before_relaxation": {"space_group": "P2_1/c", "cell": {"a": 7.765, "b": 8.174, "c": 13.756, "beta": 124.2}, "sites": [["Tl", "4e", 0.2902, 0.0815, 0.7551], ["Te", "2a", 0, 0, 0], ["I", "4e", 0.1817, 0.0024, 0.2526], ["I", "4e", 0.2366, 0.7084, 0.025], ["I", "4e", 0.3555, 0.1926, 0.0439]]}}, "measured": ["Measured at an unlisted temperature: a = 7.765 Å, b = 8.174 Å, c = 13.756 Å and β = 124.20° (Journal of Alloys and Compounds 367, 115, 2004; COD 1533514). The relaxed volume is 10.7% larger. In the measured cell, the relaxed fractional coordinates put every atom within 0.22 Å of its measured place."], "notes_on_the_results": {"notes": ["Relaxed Tl₂TeI₆: space group P2_1/c, 18 atoms in the primitive cell, 44.39 Å³ per atom, 5.39 g/cm³", "Neighbours: Tl has 8 I at 3.60 to 3.94 Å [1 more I at 4.59 Å]. Te has 6 I (4 at 3.01 and 2 at 3.02 Å) [TeI₆ octahedron]. I1 has 1 Te at 3.01 Å and 2 Tl at 3.60 and 3.63 Å. I2 has 1 Te at 3.01 Å and 3 Tl (1 at 3.74, 1 at 3.82 and 1 at 3.94 Å). I3 has 1 Te at 3.02 Å and 3 Tl (1 at 3.65, 1 at 3.78 and 1 at 3.92 Å).", "DFT ends in this structure both from the starting structure and from a learned potential's guess.", "Formation energy: −0.458 eV per atom, from hcp Tl (space group P6_3/mmc), trigonal Te (space group P3_121) and solid I₂ (space group Cmce).", "Magnetism: no moments survive from a start with parallel spins.", "Band gap (LAK): 1.82 eV, indirect, from a point near k = (0.11, 0.17, −0.22) to the zone-boundary point k = (0.5, 0, 0). The least direct gap is 1.94 eV, at the zone-boundary point k = (0.5, 0, 0). Spin–orbit coupling, which is left out, may narrow this gap. In our tests on 202 insulators with thallium, pooled over methods from PBE and r²SCAN to hybrids and G₀W₀, it took 0.15 eV off the gap in the median, and up to 1.0. Here k is in the reciprocal axes of the conventional cell."]}, "run_times": {"this_calculation": ["VASP, LAK single point, 2 runs (18 atoms, 8 k-points, spin-polarised, light settings): 6.4 to 6.6 min each on 4 vCPUs (AMD EPYC).", "The learned potential PET-OMat, finite-difference Hessian to precondition DFT's relaxation, 3 runs (18 atoms): 9 to 11 s each on 4 vCPUs (AMD EPYC), summing to 29 s.", "VASP, LAK relaxation, 3 runs (18 atoms): from 7.6 min (24 k-points, 3 steps) to 12 min (4 k-points, 8 steps) on 16 vCPUs, summing to 29 min.", "VASP, LAK single point with band energies (18 atoms, 12 k-points, bands at 89 k-points): 30 min on 16 vCPUs (Intel Xeon).", "Together these used 17 vCPU-hours."]}}